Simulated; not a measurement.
{"formula": "Rb3HfF7", "space_group": "Cm", "property": "relaxed structure and formation energy", "method": {"name": "r²SCAN", "program": "dft", "known_error": "On oxides and halides in our tests, it missed measured formation enthalpies by 0.07 eV per atom and volumes by 1% on average. Its competing phases and elements may have used any of our builds. Put on one zero, their energies agreed within 0.13 meV per atom in nine of ten, but about one magnetic run in fifty ended in another state."}, "notes": ["A learned potential took the relaxation's first steps, and DFT finished it. No distortion of lower symmetry was looked for, except any that an order of spins or orbitals brings, so the crystal may be unstable against one.", "The values with spin–orbit coupling rest on a further run, with no atom moved. All the others leave it out.", "The hull is built from a list of measured and predicted phases of these elements, in the same method. Most of those were relaxed by a learned potential and then loosely by DFT, which in a few left the potential's cell as it was.", "In our tests the cohesive energies of 22 transition metals missed by 0.4 eV per atom on average, and a compound carries its elements' errors in proportion.", "A label such as Rb1 counts that element's sites, in the structure's order.", "The formation energy is relative to bcc Rb, hcp Hf and F₂ molecules.", "The gap of a halide in r²SCAN is typically 25 to 35% too narrow, by our tests."], "caution": "Some of these results are doubtful; see the notes after them.", "values": {"formation_energy_eV_per_atom": -3.553, "energy_above_hull_meV_per_atom": 0, "cohesive_energy_eV_per_atom": 4.89, "band_gap_eV": 6.74, "gap_is_direct": true, "least_direct_gap_eV": 6.74, "density_g_per_cm3": 4.33, "volume_Å3_per_atom": 19.81, "magnetic_order": "none", "formation_energy_with_spin_orbit_eV_per_atom": -3.552, "band_gap_with_spin_orbit_eV": 6.74, "least_direct_gap_with_spin_orbit_eV": 6.74, "dimensions_of_bonding": 3, "is_polar": true, "nearest_neighbours_Å": {"Hf–F": 2.06, "Rb–F": 2.72}, "neighbours": {"Rb1": "7 F at 2.74 to 3.11 Å", "Rb2": "7 F at 2.72 to 2.94 Å", "Hf": "7 F (4 at 2.06, 2 at 2.07 and 1 at 2.09 Å)", "F1, F2, F3 and F5": "1 Hf at 2.06 to 2.09 Å and 3 Rb at 2.72 to 2.94 Å", "F4": "1 Hf at 2.06 Å and 3 Rb (1 at 2.84, 1 at 2.94 and 1 at 3.11 Å)"}, "shortest_distances_of_other_pairs_Å": {"Rb–Rb": 3.99}, "lowest_mixture_of_other_formulas": [{"formula": "Rb5Hf2F13", "space_group": "C2/m", "share_of_atoms": 0.909, "formation_energy_eV_per_atom": -3.618, "structure_is_by_analogy": true}, {"formula": "RbF", "space_group": "Fm-3m", "share_of_atoms": 0.091, "formation_energy_eV_per_atom": -2.87, "structure_is_from": "the Materials Project"}], "energy_above_that_mixture_meV_per_atom": -3}, "structure": {"cell": {"a": 8.795, "b": 8.435, "c": 7.11, "beta": 124.29}, "sites": [["Rb", "2a", 0, 0, 0], ["Rb", "4b", 0.0042, 0.2634, 0.5058], ["Hf", "2a", 0.4551, 0, 0.9722], ["F", "2a", 0.1681, 0, 0.765], ["F", "2a", 0.3711, 0, 0.1909], ["F", "2a", 0.6318, 0, 0.868], ["F", "4b", 0.1324, 0.3361, 0.212], ["F", "4b", 0.3797, 0.2057, 0.7822]], "relaxed_in": "r²SCAN", "before_relaxation": {"source": "a calculated one from the Alexandria database", "space_group": "Cm", "cell": {"a": 8.798, "b": 8.738, "c": 7.082, "beta": 123.76}, "sites": [["Rb", "2a", 0, 0, 0], ["Rb", "4b", 0.0096, 0.2633, 0.5149], ["Hf", "2a", 0.4623, 0, 0.9832], ["F", "2a", 0.1753, 0, 0.7629], ["F", "2a", 0.372, 0, 0.1978], ["F", "2a", 0.6281, 0, 0.8614], ["F", "4b", 0.1442, 0.3456, 0.2271], ["F", "4b", 0.3896, 0.2065, 0.8069]]}}, "notes_on_the_results": {"notes": ["Learned potentials relaxed some other structures of this formula and put them higher, and DFT didn't calculate them, so one may still be lower. The nearest is in space group P4/mbm, and is estimated to lie about 20 meV per atom higher.", "The relaxed crystal is itself among the listed phases, one built by analogy.", "No moments survive from a start with parallel spins.", "The band gap is direct, at Γ. The valence bands are as high at the zone-boundary point k = (0, 0, 0.5), to within 0.01 eV. Here k is in the reciprocal axes of the conventional cell."]}, "run_times": {"relaxation_and_ground_state": ["The learned potential PET-MAD, first guess at the structure, which DFT may not use (11 atoms): 11 s on 4 vCPUs (Intel Xeon).", "r²SCAN single point, 3 runs (11 atoms): from 8 s (32 k-points) to 23 s (175 k-points) on 4 vCPUs (AMD EPYC), summing to 49 s.", "r²SCAN relaxation (11 atoms, 45 k-points, 5 steps): 19 s on 4 vCPUs (AMD EPYC).", "r²SCAN single point with band energies (11 atoms, 45 k-points, bands at 107 k-points): 10 s on 16 vCPUs (AMD EPYC).", "r²SCAN single point with band energies (11 atoms, 45 k-points, bands at 29 k-points): 18 s on 4 vCPUs (Intel Xeon).", "r²SCAN+SOC single point with band energies (11 atoms, 32 k-points, bands at 12 k-points): 11 s on 16 vCPUs (Intel Xeon).", "Together these used 12 vCPU-minutes."]}}